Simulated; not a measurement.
{"formula": "MoO3", "space_group": "Pnma", "property": "the optical frequencies, with the atoms that move in each", "method": {"name": "lattice dynamics at Γ, starting from the crystal as relaxed in r²SCAN+D4", "program": "our DFT code", "run_in": "r²SCAN+D4", "as_run": ["Our DFT code calculated the vibrations at Γ from displacements in r²SCAN+D4, for the relaxed crystal."], "in_general": "The harmonic frequencies at the zone centre of the primitive cell are calculated in the ground state's own method and magnetic order, for a metal or an insulator. They leave out the longitudinal shift, anharmonicity and the rest of the zone, so they can't show that a crystal is stable. Against 15 or more crystals' measurements, r²SCAN's and HSE06's highest frequency was typically 2 or 3% off, more if soft. Our DFT code gives the force constants, or VASP the forces on displaced atoms, from which our own scripts take them. The scripts impose the crystal's symmetry and the acoustic sum rule, and find the modes."}, "notes": ["Our DFT code calculated the vibrations at Γ from displacements in r²SCAN+D4, for the relaxed crystal."], "structure": {"cell": {"a": 13.993, "b": 3.673, "c": 3.912}, "sites": [["Mo", "4c", 0.1039, 0.25, 0.0777], ["O", "4c", 0.0883, 0.25, 0.5196], ["O", "4c", 0.2224, 0.25, 0.0341], ["O", "4c", 0.4346, 0.25, 0.4999]], "relaxed_in": "r²SCAN+D4", "starting_structure": "a measured one from the Crystallography Open Database"}, "values": {"lowest_optical_vibration_at_Γ_in_cm⁻¹": 44, "highest_vibration_at_Γ_without_the_longitudinal_shift_in_cm⁻¹": 1061}, "notes_on_the_results": {"notes": ["Optical vibrations at Γ in cm⁻¹, each with the element that has the largest share of its kinetic energy: 44 (67% Mo), 51 (70% Mo), 56 (70% Mo), 77 (70% Mo), 95 (77% Mo), 107 (73% Mo), 124 (85% Mo), 140 (70% Mo), 145 (70% Mo), 191 (100% O), 204 (90% O), 221 (96% O), 227 (89% O), 234 (98% O), 247 (99% O), 255 (99% O), 257 (71% O), 268 (98% O), 275 (85% O), 285 (85% O), 291 (88% O), 336 (85% O), 337 (86% O), 339 (90% O), 345 (83% O), 355 (94% O), 362 (90% O), 365 (97% O), 372 (92% O), 428 (81% O), 466 (90% O), 468 (90% O), 484 (84% O), 533 (96% O), 534 (96% O), 641 (98% O), 642 (98% O), 782 (90% O), 787 (90% O), 789 (90% O), 790 (90% O), 1006 (88% O), 1052 (85% O), 1054 (85% O), 1061 (85% O). In a polar crystal these are the transverse frequencies.", "Each element's frequency in cm⁻¹, if one of its atoms moved in every primitive cell, all in step, with the other atoms held, as a root mean square over sites and directions: Mo 323 and O 518. That leaves out the forces between an atom and its own copies, the nearest 3.7 Å away, so an atom that moved alone could be far faster. The root mean square of all the frequencies at Γ, with the three acoustic ones as zero, is 477 cm⁻¹."]}, "run_times": {"this_calculation": ["Our DFT code, r²SCAN+D4 finite-difference Γ-point phonons with their ground state (16 atoms, 50 k-points): 91 s on 16 vCPUs (Intel Xeon)."]}}